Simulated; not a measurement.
{"formula": "SrMg6Cu6", "space_group": "Immm", "property": "relaxed structure and formation energy", "method": {"name": "r²SCAN", "program": "dft", "known_error": "On alloys and other crystals with few anions or none in our tests, it missed measured formation enthalpies by 0.05 eV per atom and volumes by 1.5% on average. Its competing phases and elements may have used any of our builds. Put on one zero, their energies agreed within 0.13 meV per atom in nine of ten, but about one magnetic run in fifty ended in another state."}, "notes": ["A learned potential took the relaxation's first steps, and DFT finished it. No distortion of lower symmetry was looked for, except any that an order of spins or orbitals brings, so the crystal may be unstable against one.", "The hull is built from a list of measured and predicted phases of these elements, in the same method. Most of those were relaxed by a learned potential and then loosely by DFT, which in a few left the potential's cell as it was.", "In our tests the cohesive energies of 22 transition metals missed by 0.4 eV per atom on average, and a compound carries its elements' errors in proportion.", "The states at the Fermi level are averaged over about 0.1 eV.", "A label such as Mg1 counts that element's sites, in the structure's order.", "The formation energy is relative to fcc Sr (ferromagnetic in r²SCAN, unlike the real metal; the moments lower that metal by about 8 meV per Sr atom), hcp Mg and fcc Cu.", "Our list of phases has no other structure of this formula, so none was compared."], "structure": {"cell": {"a": 5.198, "b": 9.242, "c": 9.312}, "sites": [["Sr", "2a", 0, 0, 0], ["Mg", "4g", 0, 0.3404, 0], ["Mg", "4i", 0, 0, 0.3503], ["Mg", "4j", 0.5, 0, 0.1975], ["Cu", "4h", 0, 0.2672, 0.5], ["Cu", "8k", 0.25, 0.25, 0.25]], "relaxed_in": "r²SCAN", "before_relaxation": {"source": "a calculated one from the Alexandria database", "space_group": "Immm", "cell": {"a": 5.299, "b": 9.285, "c": 9.338}, "sites": [["Sr", "2a", 0, 0, 0], ["Mg", "4g", 0, 0.3396, 0], ["Mg", "4i", 0, 0, 0.3489], ["Mg", "4j", 0.5, 0, 0.1967], ["Cu", "4h", 0, 0.2671, 0.5], ["Cu", "8k", 0.25, 0.25, 0.25]]}}, "values": {"formation_energy_eV_per_atom": -0.043, "energy_above_hull_meV_per_atom": 74, "cohesive_energy_eV_per_atom": 2.77, "band_gap_eV": 0.0, "states_at_fermi_level_per_eV_per_atom": 0.42, "unenhanced_sommerfeld_coefficient_mJ_per_K2_per_mol_of_atoms": 1.0, "density_g_per_cm3": 4.56, "volume_Å3_per_atom": 17.21, "magnetic_order": "none", "dimensions_of_bonding": 3, "is_polar": false, "nearest_neighbours_Å": {"Cu–Cu": 2.6, "Mg–Cu": 2.7, "Mg–Mg": 2.79, "Sr–Mg": 3.15}, "neighbours": {"Sr": "8 Mg (2 at 3.15, 4 at 3.18 and 2 at 3.26 Å) and 12 Cu (4 at 3.37 and 8 at 3.53 Å)", "Mg1": "6 Cu (2 at 2.78 and 4 at 2.79 Å), 7 Mg (1 at 2.95, 2 at 3.18 and 4 at 3.30 Å) and 1 Sr at 3.15 Å", "Mg2": "7 Mg (1 at 2.79, 2 at 2.96 and 4 at 3.30 Å), 6 Cu (4 at 2.81 and 2 at 2.84 Å) and 1 Sr at 3.26 Å", "Mg3": "6 Cu (4 at 2.70 and 2 at 2.83 Å), 4 Mg (2 at 2.96 and 2 at 3.18 Å) and 2 Sr at 3.18 Å [distorted icosahedron]", "Cu1": "4 Cu at 2.67 Å, 6 Mg (2 at 2.78, 2 at 2.83 and 2 at 2.84 Å) and 2 Sr at 3.37 Å [distorted icosahedron]", "Cu2": "4 Cu (2 at 2.60 and 2 at 2.67 Å), 6 Mg (2 at 2.70, 2 at 2.79 and 2 at 2.81 Å) and 2 Sr at 3.53 Å [icosahedron]"}, "lowest_mixture_of_other_formulas": [{"formula": "MgCu2", "space_group": "Fd-3m", "share_of_atoms": 0.615, "formation_energy_eV_per_atom": -0.126, "structure_is_from": "the Materials Project"}, {"formula": "SrMg2", "space_group": "P6_3/mmc", "share_of_atoms": 0.231, "formation_energy_eV_per_atom": -0.111, "structure_is_from": "the Materials Project"}, {"formula": "Mg2Cu", "space_group": "Fddd", "share_of_atoms": 0.154, "formation_energy_eV_per_atom": -0.095, "structure_is_from": "the Materials Project"}], "energy_above_that_mixture_meV_per_atom": 74}, "notes_on_the_results": {"notes": ["No lower state came from starting with parallel spins."]}, "run_times": {"relaxation_and_ground_state": ["The learned potential PET-MAD, first guess at the structure, which DFT may not use (13 atoms): 21 s on 4 vCPUs (AMD EPYC).", "r²SCAN single point, 4 runs (13 atoms): from 17 s to 35 s (both of those: 160 k-points, spin-polarised, light settings) on 4 vCPUs (Intel Xeon), summing to 95 s.", "r²SCAN single point (13 atoms, 384 k-points): 10 s on 16 vCPUs (AMD EPYC).", "r²SCAN relaxation, 2 runs (13 atoms): 7 s (160 k-points, 5 steps) and 25 s (384 k-points, 4 steps) on 16 vCPUs.", "r²SCAN single point with band energies (13 atoms, 180 k-points, bands at 204 k-points): 24 s on 16 vCPUs (Intel Xeon).", "Together these used 25 vCPU-minutes."]}}